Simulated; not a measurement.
{"fragment": "CHC", "formula": "C2H", "covered_by": "O*, 16 in the cell, or 14.3 a nm²", "face": "Mo(110)", "about": "Part of a network of reactions for the thermal atomic layer deposition of Mo on itself. The slab was cut from the crystal at rev-vdW-DF2's lattice (a = 3.149 Å), and is 6.7 Å thick, with its lowest 50% of atoms held. In rev-vdW-DF2's tests of this slab with Cl, CO and an adatom, a finer k-mesh than the energies' moved an energy of adsorption by up to 0.03 eV (1.5%), a wider cell (where the site was the same) by 0.02 eV (0.8%), and more held layers by 0.02 eV (0.9%), where the percentages are of those energies' mean size. ", "method": "Plane-wave PAW DFT in our DFT code. rev-vdW-DF2 made the structures and vibrations, from starts that learned potentials proposed, and r²SCAN+rVV10, optB88-vdW and RPBE are single points on those structures. optB88-vdW is close kin to rev-vdW-DF2, so their agreement shows little. RPBE has no dispersion, so it binds large fragments too weakly, to the slab and to each other. A star marks what is adsorbed. Energies are electronic, with no zero-point energy unless they say so. PET-MAD ran with D3 dispersion. The slab is Mo64, with its lowest 32 atoms held, in a cell of 1.12 nm² by 22.5 Å, with a dipole correction. Its k-mesh is 2×2 shifted for structures and 3×3 for energies, which are extrapolated from a Gaussian smearing of 0.2 eV. Each energy had a search for lower electronic states. rev-vdW-DF2's also tested for a magnet, and the other methods have spin only where it found one. In a bond or a structure the slab's atoms are marked (s) and the layer's (l), and z is from the slab's highest atom under the layer alone. Atoms count as bonded within 1.22 times the sum of their covalent radii plus 0.1 Å, and hollows of different stacking aren't told apart. Wavenumbers are with the slab held still, so by the reduced mass the stretch of a bond to one of its atoms is too low, by up to about half where that atom is much the lighter. The layer is held still too, so the stretch of a heavy atom's bond to one of its light atoms can be several times too low. The layer's copies are spectators, and whatever the equation names is added to them. Every structure has that same count, which stay whole on the slab but are arranged anew, and its energy is taken against the layer alone, as its own search arranged it, which needn't be the lowest way. What is added can squeeze the spectators into the rest of a small cell, which can cost more than on a wide face at this coverage. Only a metal atom that is added, bare or in a complex, may bond to spectators, and not if one of its ligands is their like. Any other bond to one counts as another species, and so as another step. Whether such a layer would form, or last at a process's temperature, isn't tested here.", "the_layer_alone_in_rev-vdW-DF2": {"copies_by_their_bonds": {"O to 3 Mo": 16}}, "known_errors": ["Against 9 binding energies of H, O and small molecules on Ru, Rh and Ir, derived from measurements, the mean absolute error was 0.33 eV (29% of the mean size) in rev-vdW-DF2, 0.49 (43%) in r²SCAN+rVV10, 0.33 (29%) in optB88-vdW and 0.29 (25%) in RPBE. In rev-vdW-DF2, all of them were too strong. RPBE's error is mostly that of NH₃ and two alkanes, which it binds too weakly or not at all. In rev-vdW-DF2, 7 differences between them of over 0.2 eV (0.61 on average) were 25% off, and 100% had the right sign. So rev-vdW-DF2 missed our pass mark (0.2 eV and 25%, with differences under 50% off and 85% right in sign). Trends between faces are barely tested. No measured case had a halogen, a precursor or a large ligand, or was on Mo or a compound.", "That check is of clean faces. Among spectators only two values were checked, water's binding among O on Ru and CO's barrier to burning among O on Rh (with 0.44 of a layer, against the measured 0.5), and the mean absolute error was 0.18 eV (20% of the mean size) in rev-vdW-DF2, 0.33 (37%) in r²SCAN+rVV10, 0.18 (21%) in optB88-vdW and 0.27 (30%) in RPBE. These are too few for a pass.", "A lower arrangement may exist. A fragment that is no step's reactant has seldom had such a start.", "Of 161 random states and tops on covered faces, a search twice as long from another seed found one lower by over 0.1 eV for 29 (18%), by 1.12 eV at most, and only a higher one for 25. It found one for 1 of the 2 that had none.", "In 14 random cases with no spin in the narrower cells, VASP's r²SCAN+rVV10 gave the saddles' heights over their two ends within 0.008 eV of this program's on average (1.0% of their mean size), and 0.04 eV at worst."], "search": "The learned potential PET-MAD relaxed 72 starts, and then 32 changes to the lowest. Some were set aside, as it bonded to a spectator (27 starts); two spectators came within bonding distance (21 starts); one of the slab's atoms left its site (4 starts); a spectator rose out of contact with the slab (1 start). Another learned potential relaxed the lowest again. DFT relaxed 2 of the proposed structures.", "reaction": "2 CH4(g) → CHC* + 3.5 H2(g)", "its_energy_eV": {"covered": {"rev-vdW-DF2": 5.45, "r²SCAN+rVV10": 5.85, "optB88-vdW": 5.25, "RPBE": 6.7, "range": "1.45 eV, 25% of their mean size (0.60 eV without RPBE)", "signs": "agree"}, "clean": {"rev-vdW-DF2": 1.04, "r²SCAN+rVV10": 1.18, "optB88-vdW": 1.11, "RPBE": 1.72}}, "rise_from_the_clean_face_eV": {"rev-vdW-DF2": 4.4, "r²SCAN+rVV10": 4.68, "optB88-vdW": 4.14, "RPBE": 4.99, "range": "0.85 eV, 19% of their mean size (0.54 eV without RPBE)", "signs": "agree"}, "in_rev-vdW-DF2": {"bonded": "C to 3 Mo; C to 1 Mo", "bonded_on_the_clean_face": "C to 3 Mo (×2)", "bonds_to_the_slab_Å": {"C1–Mo(s)": [2.02, 2.1, 2.33], "C2–Mo(s)": [2.17]}, "own_bonds_Å": {"C1–C2": 1.3, "C2–H3": 1.09}, "bader_charge_e": -0.68, "bader_charges_e": {"C1": -0.56, "C2": -0.28, "H3": 0.16}, "work_function_eV": {"the_layer_alone": 6.87, "with_it": 5.89}, "wavenumbers_cm-1": "157 308 390 438 547 636 758 1605 3173", "to_the_nearest_spectators_Å": ["C2–O(l) 2.53", "C1–O(l) 2.65", "C1–O(l) 2.74"], "structure_Å": "C1 0.00 0.00 1.77; C2 -0.22 0.95 2.63; H3 0.13 1.48 3.51; Mo(s) -1.47 1.22 0.88; Mo(s) -0.12 -1.20 0.14; Mo(s) 1.23 1.33 0.30; O(l) -0.06 2.84 0.95; O(l) 1.26 -2.25 1.19; O(l) -1.54 -2.20 1.26"}, "notes_on_the_results": {"doubts": ["CHC*, with the layer, moves an atom of the slab by about 1.18 Å, so it doesn't simply lie on the face as that was cut."]}, "run_times": ["a search for a fragment's layers with the learned potential PET-MAD (89 atoms): 1,288 s on 16 vCPUs (AMD EPYC).", "anneals by molecular dynamics, and relaxations with a learned potential, and not DFT (80 atoms): 117 s on one shared H100.", "relaxations with a learned potential, and not DFT, 2 runs (80 to 83 atoms): 1 to 2 s each on one shared H100.", "rev-vdW-DF2 relaxation of a slab in our DFT code, 5 runs (80 to 83 atoms): 32 to 239 s each on 16 vCPUs (AMD EPYC, Intel Xeon).", "rev-vdW-DF2 single point on a slab in our DFT code, with a search for lower electronic states, 3 runs (80 to 83 atoms): 21 to 352 s each on 16 vCPUs (AMD EPYC).", "a search for a fragment's poses with the learned potential PET-MAD (67 atoms): 67 s on 16 vCPUs (AMD EPYC).", "a search for a fragment's poses among spectators with the learned potential PET-MAD (83 atoms): 389 s on 16 vCPUs (AMD EPYC).", "r²SCAN+rVV10 single point on a slab in our DFT code, with a search for lower electronic states, 2 runs (80 to 83 atoms): 119 to 608 s each on 16 vCPUs (AMD EPYC, Intel Xeon).", "optB88-vdW single point on a slab in our DFT code, with a search for lower electronic states, 2 runs (80 to 83 atoms): 39 to 55 s each on 16 vCPUs (AMD EPYC).", "RPBE single point on a slab in our DFT code, with a search for lower electronic states, 2 runs (80 to 83 atoms): 28 to 143 s each on 16 vCPUs (AMD EPYC, Intel Xeon).", "rev-vdW-DF2 force constants of an adsorbate by finite differences in our DFT code (83 atoms): 824 s on 16 vCPUs (Intel Xeon)."]}